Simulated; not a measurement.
{"formula": "TlPbCu2F8", "space_group": "I-4", "property": "magnetic ground state among collinear orders", "method": {"name": "r²SCAN", "program": "dft", "known_error": "On oxides and halides that come out as metals without a U in our tests, it told rightly whether a magnet has a net moment or is an antiferromagnet in 25 of 44, and gave moments to 32 of 38 that have no magnetic order. Its competing phases and elements may have used any of our builds. Put on one zero, their energies agreed within 0.13 meV per atom in nine of ten, but about one magnetic run in fifty ended in another state."}, "notes": ["The moments are spins alone, and a site's is that within a sphere whose radius is about 0.4 of its atom's shortest bond.", "A label such as Cu1 counts that element's sites, in the structure's order.", "The values with spin–orbit coupling rest on a further run, with no atom moved and the spins started along c. All the others leave it out.", "Without a U, r²SCAN can turn an insulating oxide or halide with moments into a metal.", "r²SCAN can give a metal moments that are too large, or that the real one lacks, and can choose the wrong order."], "caution": "Some of these results are doubtful; see the notes after them.", "values": {"magnetic_order": "ferromagnetic", "kind_of_order_is_decided_in_this_method": true, "net_moment_μB_per_formula_unit": 1.0, "magnetisation_T": 0.069, "site_moments_μB": {"Tl": -0.05, "Cu1": 0.48, "Cu2": 0.53}, "spin_polarisation_at_fermi_level_percent": -100, "whole_band_gap_of_the_insulating_spin_eV": 1.8, "with_spin_orbit": {"sizes_of_spin_moments_μB": {"Cu": 0.5}, "net_spin_moment_μB_per_formula_unit": 1.0}, "without_it_on_the_same_k_points": {"sizes_of_spin_moments_μB": {"Cu": 0.5}, "net_spin_moment_μB_per_formula_unit": 1.0}, "list_of_orders": [{"order": "parallel spins", "energy_meV_per_magnetic_atom": 0}, {"order": "spins opposed in 3/4 of the Cu1–Cu2 pairs at 3.89 Å, half of the Cu1–Cu1 pairs at 5.57 Å and 1/4 of the Cu1–Cu2 pairs at 6.79 Å", "energy_meV_per_magnetic_atom": 11.0}, {"order": "spins opposed in half of the Cu1–Cu2 pairs at 3.89 Å, none of the Cu1–Cu1 pairs at 5.57 Å and half of the Cu1–Cu2 pairs at 6.79 Å", "energy_meV_per_magnetic_atom": 12.1}, {"order": "spins opposed in all of the Cu1–Cu2 pairs at 3.89 Å, none of the Cu1–Cu1 pairs at 5.57 Å and all of the Cu1–Cu2 pairs at 6.79 Å", "energy_meV_per_magnetic_atom": 24}]}, "structure": {"cell": {"a": 5.571, "c": 10.843}, "sites": [["Tl", "2a", 0, 0, 0], ["Pb", "2c", 0, 0.5, 0.25], ["Cu", "2b", 0, 0, 0.5], ["Cu", "2d", 0, 0.5, 0.75], ["F", "8g", 0.1312, 0.2066, 0.8197], ["F", "8g", 0.17, 0.7167, 0.4414]], "relaxed_in": "r²SCAN", "starting_structure": "a calculated one from the Alexandria database"}, "ground_state": {"method": "r²SCAN", "program": "dft", "energy_above_hull_meV_per_atom": 119}, "notes_on_the_results": {"notes": ["By their coarse meshes of k-points, the list's energies can be several meV off.", "The polarisation is averaged over about 0.1 eV, and is negative since it favours the minority spin.", "This is the lowest state found from nine collinear starts. The list's distances and energies, per Cu, are from rougher runs with fewer k-points, on the structure relaxed from parallel spins. With the full k-points, and relaxed only where that promised a gain, the best other state lies 10.8 meV per Cu higher. The list leaves out further states, from +16.7 up.", "The Cu ions lie on a symmetry axis and, by a rough count from the net moment, may have their d level partly filled, and no run started from a Jahn–Teller distortion that alternates from ion to ion. So r²SCAN could have missed a gap that needs such a distortion, or an order of the orbitals or charges.", "It is a half-metal, with its gap in the majority spin."]}}